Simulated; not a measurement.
{"formula": "BrF5", "space_group": "Cmc2_1", "property": "spin–orbit splittings at the band edges", "method": {"name": "r²SCAN with spin–orbit coupling", "program": "dft", "known_error": "In our tests on 11 semiconductors with no atom heavier than tellurium, r²SCAN's split-off energies were typically 5% under the measured ones (in Carrier and Wei, arXiv:cond-mat/0403409), while its gaps are usually too narrow, and its spin splittings have had only one test against measurement (Sakano et al., arXiv:1205.3005)."}, "notes": ["The bands, and so the gap, were made self-consistent with spin–orbit coupling, with no atom moved.", "Coordinates of k are in the reciprocal axes of the conventional cell.", "The remaining notes are on the crystal's structure and ground state.", "In a crystal of molecules, the gap in r²SCAN+rVV10 was typically 35 to 45% narrower than by G₀W₀ in our tests."], "caution": "The crystal's structure or ground state is in some doubt; see the notes after the results.", "structure": {"cell": {"a": 6.262, "b": 7.043, "c": 7.769}, "sites": [["Br", "4a", 0, 0.1703, 0], ["F", "4a", 0, 0.0198, 0.1923], ["F", "4a", 0, 0.3517, 0.1475], ["F", "4a", 0, 0.3517, 0.8419], ["F", "8b", 0.2152, 0.3101, 0.5108]], "relaxed_in": "r²SCAN+rVV10", "starting_structure": "a calculated one from the Materials Project"}, "values": {"r²SCAN_gap_without_the_coupling_eV": 4.13, "r²SCAN_gap_with_the_coupling_eV": 4.08, "valence_top_at": "near k = (0.48, 0.02, 0)", "conduction_bottom_at": "near k = (0, 0.83, 0)", "valence_spin_splitting_meV": 5, "conduction_spin_splitting_meV": 56, "conduction_spin_splitting_coefficient_α_eV_Å": 0.25}, "ground_state": {"method": "r²SCAN+rVV10", "program": "dft", "energy_above_hull_meV_per_atom": 6, "magnetic_order": "none"}, "notes_on_the_results": {"notes": ["Without the coupling, neither edge is a threefold level that lies clear of the other bands, so no split-off energy is given.", "Spins at the valence edge: the band's two branches lie 4.8 meV apart. The edge is a valley away from the k-points at which time reversal makes them meet, so it has no linear coefficient.", "Spins at the conduction edge: the band's two branches lie 56 meV apart. The edge lies 0.149 Å⁻¹ from the zone-boundary point k = (0, 1, 0), where time reversal makes them meet, and 19 meV lower than the band there. Near that point they part by 2αk, with a linear coefficient α of 0.25 eV Å along [0 1 0], 0.09 along [1 0 0], and next to nothing at right angles to both. The spins mix Rashba's pattern with Dresselhaus's. Their component along any one axis makes up at most 89% of their squared length, with each direction of k weighted by its splitting squared. Rashba's pattern makes up 19% of the spins' squared length, with the same weights.", "The remaining notes are on the crystal's structure and ground state.", "The crystal lies 6 meV per atom above another structure of this formula, one built by analogy with a form of NbF₅, in space group P-1."]}, "run_times": {"this_property": ["r²SCAN single point, 2 runs (12 atoms): 8 s (75 k-points) and 15 s (216 k-points) on 4 vCPUs (AMD EPYC).", "r²SCAN single point with band energies, 3 runs (12 atoms, 75 k-points): from 12 s (bands at 11 k-points) to 16 s (bands at 87 k-points) on 4 vCPUs (AMD EPYC), summing to 42 s.", "r²SCAN+SOC single point with band energies (12 atoms, 75 k-points, with a search for the band edges over many further k-points): 20 s on 16 vCPUs (AMD EPYC).", "Together these used 9.7 vCPU-minutes."]}}